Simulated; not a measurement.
{"material": "HfO2, as a (011) film at +2% biaxial strain", "series": ["HfO2, in a cell of 32 formula units, as a film at +2% strain: the film's plane changes", "Fluorite oxides, in a cell of 32 formula units, as a (011) film at +2% strain: the host changes", "HfO2, in a cell of 32 formula units, as a (011) film: the strain changes"], "method": "Plane-wave PAW DFT in our DFT code, with static nuclei, in a neutral periodic cell of 32 formula units, Hf32O64. Structures were searched with the learned potential PET-MAD, which also proposed the steps, and relaxed on r²SCAN+rVV10's forces at the k-point (¼, ¼, ¼). Values in r²SCAN, PBEsol and LDA are each relaxed again in that functional, on its own lattice, and HSE06's are single points on the r²SCAN+rVV10 structures. Energies, gaps and charges are taken on four k-points that include Γ, after a search for lower electronic states, which also tries spin in the main method, and in the others if the gap is narrow. A gap is between the last filled and the first empty level there, a defect's included. The smooth cutoff is centred at 570 eV, or 510 eV in HSE06. The film is a bulk cell with no surfaces, whose plane is held at this strain from the same composition's stress-free polar phase (positive is tensile). It can stretch and shear out of that plane. The polar phase's long axis is a, its polar and spacer layers alternate along b, and its polar axis is c. Space groups are those of the pure oxides. The starting state was tested for a plateau by relaxing its atoms further, towards 0.001 eV/Å, and then its cell if they moved, and any fall of over 0.5 meV per formula unit was kept. The reversed states and any minimum on a route weren't tested so. Coordinations are Hoppe's effective ones, with their weighted bond lengths. Uniform reversal is a climbing elastic band on which the rows of anions along c are held in step, as is the ions' net shift along a and b. The atoms are otherwise free. A barrier is its top over the starting state. That top wasn't tested for a second unstable direction, so a lower way may lie beside it. The polarisation is half the charge that a reversal moves along c, by Berry phases. Those phases, and the images' and the reversed state's energies, are at (¼, ¼, ¼). The steepest slope is the field along c at which the band's own path would run downhill throughout. Nothing is relaxed in a field, so it only estimates the intrinsic coercive field. Real films switch by nuclei and moving walls, at lower fields. The free path holds no atoms, and its barrier depends on the cell's size. It was searched with PET-MAD, on which its way between the saddles rests. The other methods have only the saddle that is highest in the main one.", "known_errors": ["The checks against measurements give mean differences, for r²SCAN+rVV10 unless another method is named. Our marks were set beforehand. A value's is in brackets, and changes between compositions or stresses have to be within 50% of their size, with 80% going the right way.", "The polarisation by the tetragonal route, against spontaneous ones inferred from Y-doped HfO2 films: 12% off on 3 values (mark 20%). This met our marks.", "That polarisation, against √3 times the remanent one of (111) HfO2 films with Ce, Y or Zr: 2.1 times as large on 5 values (mark 20%); the changes are 46% off; 2 of 2 go the right way. This missed our marks. A remanent value counts only the part of a film that is polar and switches.", "The steepest slope of a uniform reversal's energy against its polarisation, on the route where it's least, against the coercive fields along c of (111) HfO2 films with Ce, Y or Zr: 7.7 times as large on 5 values (mark 50%). This missed our marks. Films switch by nuclei and moving walls.", "Barriers have no measured values. Other dopants weren't checked, nor the effects of vacancies or strain.", "VASP's r²SCAN+rVV10 differs by 4% on 22 barriers (of 74 meV per formula unit on average).", "In undoped crystals, on 24 barriers (of 106 meV per formula unit on average), the differences from the RPA are 5% for r²SCAN+rVV10, 7% for r²SCAN, 5% for PBEsol, 9% for LDA and 12% for HSE06.", "The free path is searched twice, the second time harder, and the lower sound one is kept. ", "Our DFT code warns that the Berry phases' mesh is coarse, but 2×2×4 k-points changed 15 polarisations by 0.3% at most.", "Another quasi-random arrangement of the dopants changed 48 uniform barriers by 11% on average, and 37 meV per formula unit at most."], "starting_state": {"r²SCAN+rVV10": {"a_b_c_A": [5.336, 5.024, 5.063], "angles_deg": [92.0, 90.0, 90.0], "volume_per_cation_site_A3": 33.91, "by_element": {"Hf": {"coordination": 6.7, "bond_A": 2.141, "bader_charge_e": 2.73}, "O": {"coordination": 3.4, "bond_A": 2.141, "bader_charge_e": -1.37}}, "mean_anion_shifts_from_fluorite_A": {"tetragonal_along_a": 0.369, "polar_along_c": 0.267, "antipolar_along_c": 0.276}, "mean_stress_in_the_plane_GPa": 7.2}, "gap_eV": {"r²SCAN+rVV10": 4.94, "HSE06": 6.11}}, "uniform_reversal": {"by the tetragonal structure": {"motion": "The threefold oxygens go back through their fluorite sites, and the same layers end polar.", "barrier_meV_per_formula_unit": {"r²SCAN+rVV10": 78.0, "r²SCAN": 70.8, "PBEsol": 73.9, "LDA": 82.4, "HSE06": 73.9}, "polarisation_uC_per_cm2": {"r²SCAN+rVV10": 48.2, "r²SCAN": 45.6, "PBEsol": 48.9, "LDA": 52.1}, "steepest_slope_as_a_field_there_and_back_MV_per_cm": {"r²SCAN+rVV10": [15.3, 15.2], "PBEsol": [14.7, 14.7], "LDA": [17.0, 17.0]}, "reversed_state's_energy_meV_per_formula_unit": {"r²SCAN+rVV10": 0.0, "r²SCAN": 0.0, "PBEsol": 0.0, "LDA": 0.0}, "no_field": "In r²SCAN the band takes another way, or is too irregular for one.", "r²SCAN+rVV10": {"tetragonal_minimum": "a distorted one, in which only 0% of the Hf and Zr that could have eight bonds keep them", "polarisation_normal_to_the_film_uC_per_cm2": 33.4, "anions'_mean_travel_against_the_cations_A": 0.533, "effective_charge_of_an_anion_over_that_travel_e": -1.91, "images": {"charge_switched_uC_per_cm2": [0.0, 7.8, 16.3, 26.3, 40.0, 45.2, 48.3, 51.5, 56.8, 70.3, 80.1, 88.7, 96.5], "energy_meV_per_formula_unit": [0.0, 11.4, 37.5, 65.5, 78.0, 75.7, 72.9, 75.7, 78.0, 65.3, 38.0, 11.6, 0.0], "largest_force_left_eV_per_A": 0.02}}, "top": {"r²SCAN+rVV10": {"a_b_c_A": [5.336, 5.045, 5.058], "angles_deg": [91.8, 90.0, 90.0], "volume_per_cation_site_A3": 34.02, "by_element": {"Hf": {"coordination": 5.9, "bond_A": 2.11, "bader_charge_e": 2.73}, "O": {"coordination": 3.0, "bond_A": 2.112, "bader_charge_e": -1.37}}, "mean_anion_shifts_from_fluorite_A": {"tetragonal_along_a": 0.349, "polar_along_c": -0.046, "antipolar_along_c": -0.108}, "mean_stress_in_the_plane_GPa": 3.9}, "gap_eV": {"r²SCAN+rVV10": 5.11, "HSE06": 6.27}}}, "with the layers changing roles": {"motion": "The spacer layers turn polar as the polar ones turn into spacers. Halfway is the Pbcn structure, or the tetragonal one where the antipolar shift vanishes.", "barrier_meV_per_formula_unit": {"r²SCAN+rVV10": 85.1, "PBEsol": 82.3, "LDA": 86.4, "HSE06": 73.0}, "another_way": "In r²SCAN+rVV10 this band keeps an antipolar shift halfway, as the Pbcn structure does. A second band to the same state, begun by the tetragonal structure, has a barrier of 86.2 meV per formula unit.", "polarisation_uC_per_cm2": {"r²SCAN+rVV10": 48.2, "r²SCAN": 45.6, "PBEsol": 48.9, "LDA": 52.1}, "steepest_slope_as_a_field_there_and_back_MV_per_cm": {"r²SCAN+rVV10": [13.2, 13.1], "PBEsol": [13.1, 13.2], "LDA": [18.3, 18.3]}, "reversed_state's_energy_meV_per_formula_unit": {"r²SCAN+rVV10": 0.0, "r²SCAN": 0.0, "PBEsol": 0.0, "LDA": 0.0}, "no_field": "In r²SCAN the band takes another way, or is too irregular for one.", "antipolar_shift_near_halfway_A": {"r²SCAN+rVV10": 0.16, "r²SCAN": 0.24, "PBEsol": 0.15, "LDA": 0.02}, "r²SCAN+rVV10": {"polarisation_normal_to_the_film_uC_per_cm2": 33.4, "anions'_mean_travel_against_the_cations_A": 0.533, "effective_charge_of_an_anion_over_that_travel_e": -1.91, "images": {"charge_switched_uC_per_cm2": [0.0, 8.3, 16.5, 24.0, 31.8, 39.7, 48.3, 56.9, 64.8, 72.7, 80.5, 88.2, 96.5], "energy_meV_per_formula_unit": [0.0, 9.8, 30.3, 51.1, 68.5, 80.5, 85.1, 80.5, 68.5, 50.5, 29.2, 9.9, 0.0], "largest_force_left_eV_per_A": 0.05}}, "top": {"r²SCAN+rVV10": {"a_b_c_A": [5.336, 5.054, 5.084], "angles_deg": [91.4, 90.0, 90.0], "volume_per_cation_site_A3": 34.26, "by_element": {"Hf": {"coordination": 5.8, "bond_A": 2.1, "bader_charge_e": 2.74}, "O": {"coordination": 2.9, "bond_A": 2.1, "bader_charge_e": -1.37}}, "mean_anion_shifts_from_fluorite_A": {"tetragonal_along_a": 0.364, "polar_along_c": 0.0, "antipolar_along_c": 0.163}, "mean_stress_in_the_plane_GPa": 2.7}, "gap_eV": {"r²SCAN+rVV10": 5.44, "HSE06": 6.61}}}, "across the cation planes": {"motion": "The threefold oxygens go on through a plane of cations, by the Pbcm structure. That moves charge the opposite way to the other two routes.", "barrier_meV_per_formula_unit": {"r²SCAN+rVV10": 164.4, "r²SCAN": 179.8, "PBEsol": 165.7, "LDA": 162.0, "HSE06": 199.9}, "polarisation_uC_per_cm2": {"r²SCAN+rVV10": 71.4, "r²SCAN": 73.3, "PBEsol": 70.8, "LDA": 69.7}, "steepest_slope_as_a_field_there_and_back_MV_per_cm": {"r²SCAN+rVV10": [16.6, 16.6], "r²SCAN": [17.3, 17.3], "PBEsol": [16.9, 16.9], "LDA": [17.6, 17.5]}, "reversed_state's_energy_meV_per_formula_unit": {"r²SCAN+rVV10": 0.0, "r²SCAN": 0.0, "PBEsol": 0.0, "LDA": 0.0}, "r²SCAN+rVV10": {"polarisation_normal_to_the_film_uC_per_cm2": 49.4, "anions'_mean_travel_against_the_cations_A": 0.732, "effective_charge_of_an_anion_over_that_travel_e": -2.06, "images": {"charge_switched_uC_per_cm2": [0.0, 9.0, 20.9, 35.9, 53.1, 71.3, 89.6, 106.8, 121.9, 133.7, 142.7], "energy_meV_per_formula_unit": [0.0, 11.0, 46.2, 98.6, 145.5, 164.1, 145.2, 98.1, 45.8, 10.7, 0.0], "largest_force_left_eV_per_A": 0.04}}, "top": {"r²SCAN+rVV10": {"a_b_c_A": [5.336, 4.975, 4.959], "angles_deg": [93.9, 90.0, 90.0], "volume_per_cation_site_A3": 32.84, "by_element": {"Hf": {"coordination": 6.2, "bond_A": 2.124, "bader_charge_e": 2.72}, "O": {"coordination": 3.1, "bond_A": 2.111, "bader_charge_e": -1.36}}, "mean_anion_shifts_from_fluorite_A": {"tetragonal_along_a": 0.364, "polar_along_c": 0.62, "antipolar_along_c": 0.62}, "mean_stress_in_the_plane_GPa": 5.7}, "gap_eV": {"r²SCAN+rVV10": 4.94, "HSE06": 5.93}}}}, "easiest_uniform_route": {"r²SCAN+rVV10": "by the tetragonal structure", "PBEsol": "by the tetragonal structure", "LDA": "by the tetragonal structure", "HSE06": "with the layers changing roles or by the tetragonal structure (within 2 meV)"}, "lowest_free_path_found": {"search": "PET-MAD relaxed 14 paths, towards 3 reversed states. The one that was kept, by its r²SCAN+rVV10 top, began as the route across the cation planes, taken by single rows of oxygen. It has 8 high summits in PET-MAD, of which r²SCAN+rVV10 refined 2.", "barrier_meV_per_formula_unit": {"r²SCAN+rVV10": 27.0, "r²SCAN": 29.3, "PBEsol": 25.8, "LDA": 25.5, "HSE06": 33.9}, "r²SCAN+rVV10": {"barrier_eV_per_cell": 0.86, "barrier_over_the_lowest_uniform_one": 0.35, "rows_of_oxygen_at_the_top": {"under a fifth of the way": 0, "on their way": 1, "over four fifths of the way": 7}}, "top": {"r²SCAN+rVV10": {"a_b_c_A": [5.336, 4.999, 5.052], "angles_deg": [92.4, 90.0, 90.0], "volume_per_cation_site_A3": 33.66, "by_element": {"Hf": {"coordination": 6.6, "bond_A": 2.137, "bader_charge_e": 2.73}, "O": {"coordination": 3.4, "bond_A": 2.135, "bader_charge_e": -1.36}}, "mean_anion_shifts_from_fluorite_A": {"tetragonal_along_a": 0.277, "polar_along_c": 0.925, "antipolar_along_c": 0.916}, "mean_stress_in_the_plane_GPa": 6.0}, "gap_eV": {"r²SCAN+rVV10": 4.94, "HSE06": 6.09}}}, "changes": {"from": "HfO2, as a (011) film at 0% biaxial strain", "the barrier to uniform reversal by the tetragonal structure, in meV per formula unit": {"r²SCAN+rVV10": -9.6, "r²SCAN": -15.2, "PBEsol": -8.2, "LDA": 0.0, "HSE06": -7.7, "methods_agree_on_the_sign": "too close to tell"}, "the barrier to uniform reversal with the layers changing roles, in meV per formula unit": "Not compared, as the two cases' bands pass by different structures halfway.", "the barrier to uniform reversal across the cation planes, in meV per formula unit": {"r²SCAN+rVV10": -6.1, "r²SCAN": -4.0, "PBEsol": -7.3, "LDA": -8.4, "HSE06": -1.9, "methods_agree_on_the_sign": "too close to tell"}, "the barrier on the lowest free path found, in meV per formula unit": {"methods_agree_on_the_sign": "yes"}, "the polarisation that reverses by the tetragonal structure, in μC/cm²": {"r²SCAN+rVV10": -5.7, "r²SCAN": -6.5, "PBEsol": -5.5, "LDA": -4.7, "methods_agree_on_the_sign": "yes"}, "the polarisation that reverses across the cation planes, in μC/cm²": {"r²SCAN+rVV10": 3.3, "r²SCAN": 4.0, "PBEsol": 3.1, "LDA": 2.3, "methods_agree_on_the_sign": "yes"}}, "r²SCAN+rVV10_structure_at_the_top_by_the_tetragonal_structure": {"cell_A": [[10.671, 0.0, 0.0], [-0.009, 10.088, -0.173], [-0.009, -0.15, 10.115]], "fractional_positions": {"Hf": "0.9938 0.0010 0.0239; 0.9940 0.0011 0.5239; 0.0101 0.2519 0.2704; 0.0101 0.2518 0.7703; 0.9938 0.5010 0.0239; 0.9940 0.5011 0.5239; 0.0101 0.7519 0.2704; 0.0102 0.7518 0.7703; 0.2559 0.9992 0.2677; 0.2558 0.9992 0.7677; 0.2405 0.2442 0.0205; 0.2406 0.2443 0.5205; 0.2558 0.4992 0.2677; 0.2558 0.4991 0.7678; 0.2405 0.7442 0.0205; 0.2406 0.7443 0.5205; 0.4943 0.9995 0.0181; 0.4943 0.9995 0.5181; 0.5094 0.2446 0.2706; 0.5094 0.2446 0.7707; 0.4943 0.4994 0.0181; 0.4943 0.4995 0.5181; 0.5094 0.7446 0.2706; 0.5094 0.7446 0.7706; 0.7556 0.0010 0.2733; 0.7555 0.0009 0.7732; 0.7403 0.2516 0.0202; 0.7403 0.2517 0.5202; 0.7556 0.5010 0.2734; 0.7555 0.5009 0.7732; 0.7403 0.7516 0.0202; 0.7402 0.7517 0.5201", "O": "0.1530 0.1236 0.1505; 0.0945 0.1229 0.4028; 0.1531 0.1237 0.6505; 0.0945 0.1228 0.9028; 0.0921 0.3670 0.1323; 0.1615 0.3675 0.3792; 0.0922 0.3671 0.6323; 0.1615 0.3674 0.8792; 0.1530 0.6236 0.1505; 0.0945 0.6229 0.4029; 0.1531 0.6237 0.6505; 0.0945 0.6228 0.9028; 0.0921 0.8670 0.1322; 0.1616 0.8675 0.3791; 0.0922 0.8671 0.6323; 0.1616 0.8674 0.8791; 0.4033 0.1413 0.1329; 0.3464 0.1415 0.3828; 0.4034 0.1415 0.6328; 0.3464 0.1415 0.8828; 0.3354 0.3975 0.1110; 0.4149 0.3979 0.3610; 0.3354 0.3977 0.6110; 0.4149 0.3979 0.8610; 0.4033 0.6414 0.1329; 0.3464 0.6416 0.3828; 0.4034 0.6416 0.6328; 0.3464 0.6416 0.8828; 0.3354 0.8975 0.1110; 0.4150 0.8979 0.3609; 0.3354 0.8977 0.6109; 0.4149 0.8979 0.8609; 0.6551 0.1231 0.1528; 0.5967 0.1237 0.4005; 0.6551 0.1232 0.6528; 0.5967 0.1237 0.9005; 0.5889 0.3677 0.1293; 0.6582 0.3668 0.3822; 0.5890 0.3679 0.6294; 0.6582 0.3667 0.8822; 0.6551 0.6231 0.1528; 0.5967 0.6237 0.4005; 0.6551 0.6232 0.6528; 0.5966 0.6237 0.9005; 0.5889 0.8677 0.1292; 0.6582 0.8668 0.3821; 0.5890 0.8679 0.6293; 0.6582 0.8667 0.8821; 0.9079 0.1100 0.1708; 0.8416 0.1093 0.4209; 0.9079 0.1099 0.6709; 0.8415 0.1090 0.9210; 0.8430 0.3661 0.1490; 0.9073 0.3654 0.3993; 0.8431 0.3659 0.6490; 0.9073 0.3651 0.8994; 0.9079 0.6100 0.1709; 0.8416 0.6092 0.4210; 0.9079 0.6098 0.6709; 0.8415 0.6089 0.9210; 0.8430 0.8661 0.1489; 0.9073 0.8654 0.3992; 0.8431 0.8660 0.6490; 0.9073 0.8651 0.8993"}}, "notes_on_the_results": {"doubts": ["In r²SCAN the band with the layers changing roles settled on another way than in r²SCAN+rVV10, so its top (50.9 meV per formula unit) isn't counted as this route's barrier."]}, "run_times": ["tighter r²SCAN+rVV10 relaxations of the phases in our DFT code, 7 runs (96 atoms): 50 to 144 s each on 8 vCPUs (AMD EPYC, Intel Xeon).", "one route's r²SCAN+rVV10 relaxations and elastic bands in our DFT code, with starts and steps from PET-MAD, 3 runs (96 atoms): 801 to 1,315 s each on 4 vCPUs (AMD EPYC).", "one route's r²SCAN+rVV10 relaxations and elastic bands in our DFT code, with starts and steps from PET-MAD (96 atoms): 361 s on 16 vCPUs (AMD EPYC).", "a search for paths with PET-MAD, and its r²SCAN+rVV10 saddles in our DFT code (96 atoms): 797 s on 8 vCPUs (AMD EPYC).", "a search for paths with PET-MAD, and its r²SCAN+rVV10 saddles in our DFT code (96 atoms): 929 s on 16 vCPUs (AMD EPYC).", "r²SCAN+rVV10 single points in our DFT code, with a search for lower electronic states and Bader charges (96 atoms): 1,428 s on 8 vCPUs (AMD EPYC).", "the phases, bands and saddle relaxed again in r²SCAN, in our DFT code, with steps from PET-MAD (96 atoms): 2,636 s on 8 vCPUs (AMD EPYC).", "tighter r²SCAN relaxations of the phases in our DFT code (96 atoms): 1,705 s on 8 vCPUs (Intel Xeon).", "r²SCAN single points in our DFT code, with a search for lower electronic states (96 atoms): 736 s on 16 vCPUs (Intel Xeon).", "the phases, bands and saddle relaxed again in PBEsol, in our DFT code, with steps from PET-MAD (96 atoms): 1,507 s on 8 vCPUs (AMD EPYC).", "tighter PBEsol relaxations of the phases in our DFT code (96 atoms): 442 s on 8 vCPUs (Intel Xeon).", "PBEsol single points in our DFT code, with a search for lower electronic states (96 atoms): 155 s on 16 vCPUs (Intel Xeon 6975P-C).", "the phases, bands and saddle relaxed again in LDA, in our DFT code, with steps from PET-MAD (96 atoms): 3,944 s on 8 vCPUs (Intel Xeon).", "tighter LDA relaxations of the phases in our DFT code (96 atoms): 1,225 s on 8 vCPUs (Intel Xeon).", "LDA single points in our DFT code, with a search for lower electronic states (96 atoms): 161 s on 16 vCPUs (Intel Xeon).", "HSE06 single points in our DFT code, with a search for lower electronic states (96 atoms): 4,072 s on 16 vCPUs (Intel Xeon).", "r²SCAN+rVV10 single points in our DFT code, with a search for lower electronic states and Berry phases (96 atoms): 1,521 s on 8 vCPUs (AMD EPYC).", "r²SCAN single points in our DFT code, with a search for lower electronic states and Berry phases (96 atoms): 1,536 s on 16 vCPUs (Intel Xeon).", "PBEsol single points in our DFT code, with a search for lower electronic states and Berry phases (96 atoms): 440 s on 16 vCPUs (Intel Xeon).", "LDA single points in our DFT code, with a search for lower electronic states and Berry phases (96 atoms): 354 s on 16 vCPUs (Intel Xeon).", "one route's r²SCAN+rVV10 relaxations and elastic bands in our DFT code, with starts and steps from PET-MAD (96 atoms): 1,055 s on 8 vCPUs (AMD EPYC).", "r²SCAN+rVV10 single points in our DFT code, with a search for lower electronic states (96 atoms): 139 s on 16 vCPUs (AMD EPYC)."]}